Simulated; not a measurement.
{"formula": "BaTaF7", "space_group": "P2_1/m", "property": "Seebeck coefficient against doping and temperature", "of": {"carriers": "holes"}, "method": {"name": "Boltzmann equation at a constant relaxation time, on r²SCAN's bands with spin–orbit coupling", "program": "The DFT code and BoltzTraP2 26.3.1", "known_error": "In our only tests with gaps over 1 eV in r²SCAN, on three oxides and TiCoSb, whose gaps reach 2.2 eV, it fell short of all 14 measured coefficients, typically by a third."}, "notes": ["BoltzTraP2 interpolated the bands from 53 k-points that symmetry leaves distinct, and misses further points near the edges by about 1 meV.", "Each mass is that of one parabolic band with as many holes and the same conductivity or Seebeck coefficient.", "The values without an axis are for grains of all orientations side by side. In so low a symmetry the axes are the conductivity's principal ones, which are found anew at each doping and temperature.", "While one sign of carrier conducts, the coefficient depends on how the relaxation time changes with energy, and not on its length. The second set of values has scattering in proportion to the density of states, which in doped crystals missed measurements by more, nearly always falling short, and sometimes had the wrong sign.", "Doping only moves the Fermi level in the static crystal's bands, which is crude at 10²¹ per cm³. Phonon drag and polarons are left out, and whether the crystal can be so doped or so heated isn't calculated.", "The remaining notes are on the crystal's structure and ground state.", "The gap of a halide in r²SCAN is typically 25 to 35% too narrow, by our tests."], "caution": "Some of these results are doubtful; see the notes after them.", "values": {"net_doping_per_cm3": [1e+18, 1e+19, 1e+20, 1e+21], "seebeck_coefficient_microvolt_per_K": {"300 K": [775, 577, 381, 197], "600 K": [848, 650, 452, 254], "900 K": [877, 679, 481, 282]}, "seebeck_coefficient_with_scattering_by_density_of_states_microvolt_per_K": {"300 K": [682, 484, 289, 118], "600 K": [793, 595, 397, 205], "900 K": [846, 647, 449, 253]}, "seebeck_coefficient_by_axis_microvolt_per_K": {"best conducting": {"300 K": [756, 558, 362, 180], "600 K": [868, 670, 471, 272], "900 K": [885, 686, 488, 288]}, "second": {"300 K": [801, 603, 407, 226], "600 K": [837, 638, 440, 244], "900 K": [874, 676, 477, 279]}, "third": {"300 K": [774, 576, 377, 176], "600 K": [830, 632, 433, 236], "900 K": [867, 668, 470, 272]}}, "conductivity_over_relaxation_time_1e18_per_ohm_m_s": {"300 K": [0.003, 0.03, 0.29, 2.6], "600 K": [0.0019, 0.019, 0.18, 1.8], "900 K": [0.0013, 0.013, 0.13, 1.2]}, "conductivity_over_relaxation_time_by_axis_1e18_per_ohm_m_s": {"best conducting": {"300 K": [0.0038, 0.038, 0.37, 3.2], "600 K": [0.0023, 0.023, 0.23, 2.3], "900 K": [0.0017, 0.017, 0.17, 1.7]}, "second": {"300 K": [0.003, 0.03, 0.3, 3.0], "600 K": [0.0021, 0.021, 0.21, 2.0], "900 K": [0.0014, 0.014, 0.14, 1.3]}, "third": {"300 K": [0.0021, 0.02, 0.2, 1.8], "600 K": [0.0011, 0.011, 0.11, 1.0], "900 K": [0.00074, 0.0074, 0.073, 0.69]}}, "fermi_level_below_the_valence_band_top_eV": {"300 K": [-0.17, -0.11, -0.05, 0.02], "600 K": [-0.4, -0.29, -0.17, -0.04], "900 K": [-0.66, -0.48, -0.3, -0.12]}, "conductivity_mass_in_electron_masses": {"300 K": [9.5, 9.5, 9.7, 11], "600 K": [15, 15, 15, 16], "900 K": [22, 22, 22, 23]}, "seebeck_mass_in_electron_masses": {"300 K": [8.9, 8.9, 9.0, 9.3], "600 K": [7.8, 7.8, 7.8, 7.6], "900 K": [6.5, 6.5, 6.5, 6.3]}, "highest_power_factor_over_relaxation_time_1e10_W_per_m_K2_s": {"300 K": 10, "600 K": 11, "900 K": 9.9}, "doping_at_that_power_factor_per_cm3": {"300 K": 1e+21, "600 K": 1e+21, "900 K": 1e+21}, "seebeck_coefficient_at_that_power_factor_microvolt_per_K": {"300 K": 197, "600 K": 254, "900 K": 282}, "gap_of_these_bands_eV": 6.35}, "structure": {"cell": {"a": 4.991, "b": 7.509, "c": 7.006, "beta": 94.13}, "sites": [["Ba", "2e", 0.0342, 0.25, 0.3112], ["Ta", "2e", 0.4571, 0.25, 0.7823], ["F", "2e", 0.1585, 0.25, 0.9423], ["F", "2e", 0.5811, 0.25, 0.5185], ["F", "2e", 0.6251, 0.25, 0.0443], ["F", "4f", 0.1986, 0.0798, 0.6463], ["F", "4f", 0.332, 0.5363, 0.2107]], "relaxed_in": "r²SCAN", "starting_structure": "a guess, made by putting other elements into another crystal's structure, and relaxing or resizing it with learned potentials"}, "ground_state": {"method": "r²SCAN", "program": "dft", "energy_above_hull_meV_per_atom": 7, "magnetic_order": "none"}, "notes_on_the_results": {"notes": ["The holes are so heavy that they may hop rather than move in bands, which the calculation assumes.", "The bands have a gap of 6.35 eV, against a gap of 6.38 eV without spin–orbit coupling.", "Within 0.3 eV of their top, the valence bands have maxima at Γ (one valley), at Γ (one valley, 0.06 eV lower), at Γ (one valley, 0.11 eV lower), at the zone-boundary point k = (0, 0, 0.5) (one valley, 0.15 eV lower) and further off at other points. Here k is in the reciprocal axes of the conventional cell. Valleys with a barrier of under 15 meV between them count as one.", "The highest power factor is sought among the dopings of 10¹⁷ to 10²¹ per cm³ that give the coefficient the carriers' own sign, and leave the Fermi level within 0.5 eV of the gap. At 300, 600 and 900 K it is still rising at one of those limits.", "The remaining notes are on the crystal's structure and ground state.", "The crystal lies 7 meV per atom above another structure of this formula, one from the Materials Project in space group Pa-3."]}, "run_times": {"this_property": ["r²SCAN+SOC single point with band energies, 2 runs (18 atoms, 45 k-points): 20 s (bands at 40 k-points) and 34 s (bands at 53 k-points) on 16 vCPUs (Intel Xeon).", "BoltzTraP2, band interpolation and Boltzmann transport (18 atoms, 20 bands, 53 irreducible k-points): 7 s on 4 vCPUs (AMD EPYC).", "BoltzTraP2, band interpolation and search for valleys (18 atoms, 20 bands, 53 irreducible k-points): 3 s on 4 vCPUs (AMD EPYC).", "Together these used 15 vCPU-minutes."]}}